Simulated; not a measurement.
{"material": "amorphous W₄₈Zr₃₈Al₁₄", "family": "amorphous metals", "design": {"base": "W", "second": "Zr", "second_percent": 38, "third": "Al", "third_percent": 14, "fourth": null, "fourth_percent": 0}, "nominal_atomic_percent": {"Al": 14.0, "W": 48.0, "Zr": 38.0}, "method": "One cell of this glass, which learned potentials quenched from the melt and DFT then relaxed. One cell's values scatter about the glass's. So fast a quench leaves more disorder than a real glass has, and the composition may really crystallise or unmix. VASP then calculated the cells in r²SCAN at one k-point, without spin. A cell counts as relaxed if no force is over 0.15 eV/Å. For the moduli, our DFT code relaxed the atoms of this cell further, to a tolerance of 0.01 eV/Å, in r²SCAN at one k-point, at VASP's volume and with spin treated as in VASP. No atom moved by more than 0.02 Å. Our DFT code then relaxed the atoms again under each of six strains, at ±1%. A cell gives no moduli if an atom then moves by over 0.15 Å. One k-point is coarse for a metal, so a finer mesh could move the moduli either way. The moduli are Voigt's averages, an upper bound. Neighbours are counted within the mean of their solid-angle shells, and their means are over the atoms. The mean bond length averages each kind of bond's median. The formation energy is from the elements' crystals and molecules, whose runs had their own cutoff and k-meshes, with no correction.", "check_against_measurements": {"summary": "Against measurements on amorphous metals, this method's mean error, and its root-mean-square error in a change, were: density 3% high and 9% (31 cases); Young's modulus 9% low and 17% (58 cases, and 2 with no value). Over amorphous materials of all sorts, they were 1% high and 2% for 50 bond lengths, and 1% high and 13% for 53 coordination numbers. No formation energy or thermal conductivity was compared. Magnetisations were compared almost only for alloys rich in Fe, Co and Ni. The spins start parallel, so a dilute alloy can keep a moment here and really be no ferromagnet, as Co₄₅Y₅₅ did, with 0.12 T. Moduli for which DFT relaxed the atoms under strain, as here, weren't compared with measurements. In those that were, a learned potential proposed how the atoms shift, which relaxes them less fully, and so gives stiffer values. So this record's method is probably further below measured moduli, on average, than that comparison shows.", "properties": {"density": {"bar": "missed, with an error in a change of 9%, against a bar of 5.5% and 80% for predicting no change", "least_change_taken_as_resolved": "10%"}, "Young's modulus": {"bar": "unchecked", "least_change_taken_as_resolved": "22%"}}}, "known_limit": "The mean bond length averages each kind of bond's median length, by their numbers. So it isn't a true mean, and can't show a tail of long bonds.", "atoms_in_the_cell": {"Al": 14, "W": 48, "Zr": 38}, "density_g_per_cm3": 11.128, "youngs_modulus_gpa": 99.431, "mean_coordination": 12.38, "mean_bond_length_angstrom": 2.994, "formation_energy_ev_per_atom": 0.153, "bulk_modulus_gpa": 147.305, "shear_modulus_gpa": 35.831, "failures": [], "structure_from_the_learned_potential": {"cubic_cell_side_angstrom": 12.369, "positions_angstrom": {"Al": [[3.354, 3.28, 3.715], [11.228, 3.873, 6.842], [7.635, 2.973, 9.843], [2.34, 2.508, 11.104], [0.109, 8.935, 12.351], [0.553, 1.626, 5.804], [3.786, 9.195, 11.564], [1.12, 7.545, 10.107], [5.648, 1.352, 8.152], [8.304, 4.49, 1.665], [11.092, 1.187, 7.569], [3.187, 8.683, 2.742], [2.875, 0.759, 9.124], [5.769, 8.235, 10.108]], "W": [[12.088, 11.441, 4.369], [0.363, 7.063, 5.301], [12.114, 3.512, 11.387], [8.828, 11.844, 0.909], [2.343, 6.447, 3.932], [12.275, 6.108, 2.652], [7.849, 7.163, 8.818], [11.733, 5.271, 9.275], [0.722, 11.878, 7.298], [8.094, 7.815, 11.483], [9.371, 11.525, 3.602], [9.238, 9.031, 7.295], [6.348, 4.26, 7.644], [6.693, 11.323, 2.706], [6.703, 10.058, 12.172], [10.137, 11.391, 6.111], [3.791, 6.517, 10.419], [5.778, 8.771, 2.144], [8.377, 9.342, 1.908], [7.901, 9.748, 9.585], [10.855, 6.757, 7.129], [5.849, 3.463, 2.456], [5.443, 11.997, 5.843], [6.02, 0.415, 0.426], [11.124, 0.624, 2.209], [0.511, 8.528, 2.666], [4.399, 10.221, 4.381], [4.997, 6.566, 7.917], [4.153, 4.403, 11.94], [5.193, 7.743, 4.679], [3.343, 8.536, 8.844], [12.131, 6.088, 12.197], [1.195, 1.574, 3.276], [3.146, 7.944, 6.217], [1.55, 9.566, 4.917], [4.375, 10.902, 1.149], [2.29, 12.119, 5.025], [2.84, 12.268, 11.799], [1.739, 5.029, 10.678], [6.388, 5.343, 10.138], [5.054, 1.818, 10.802], [0.701, 1.483, 0.652], [5.778, 2.483, 5.422], [11.829, 11.697, 12.279], [6.572, 3.305, 12.279], [11.022, 10.198, 1.91], [10.388, 2.895, 9.471], [7.649, 0.586, 4.967]], "Zr": [[1.78, 5.878, 7.614], [0.999, 2.964, 8.461], [7.498, 6.838, 3.186], [6.206, 6.448, 0.274], [7.913, 0.155, 10.499], [4.442, 5.814, 2.396], [3.253, 10.805, 7.256], [5.879, 9.176, 7.304], [5.05, 11.21, 10.002], [3.249, 2.007, 6.356], [7.952, 1.706, 2.447], [4.598, 0.666, 3.426], [11.126, 3.668, 1.997], [9.282, 5.057, 11.281], [10.463, 8.658, 4.455], [10.573, 11.118, 8.889], [8.993, 4.865, 8.091], [1.616, 11.257, 2.075], [9.809, 9.969, 11.662], [1.412, 10.512, 10.013], [4.526, 5.103, 5.501], [10.182, 5.412, 4.558], [10.57, 7.777, 9.868], [3.917, 3.839, 8.915], [0.224, 9.05, 7.442], [10.117, 7.239, 1.295], [0.797, 4.168, 4.716], [7.625, 6.772, 6.099], [3.73, 1.963, 1.092], [7.676, 11.526, 7.573], [2.344, 7.123, 0.546], [0.048, 0.86, 10.202], [7.503, 9.716, 4.834], [10.383, 1.854, 4.662], [1.724, 4.184, 1.361], [8.467, 2.012, 7.239], [7.716, 3.937, 4.662], [9.841, 1.899, 12.161]]}}, "structure_relaxed_by_dft": {"cubic_cell_side_angstrom": 12.365, "positions_angstrom": {"Al": [[3.315, 3.265, 3.753], [11.184, 3.84, 6.831], [7.561, 3.013, 9.85], [2.408, 2.532, 11.12], [0.101, 8.808, 0.092], [0.538, 1.664, 5.85], [3.948, 9.1, 11.698], [1.134, 7.496, 10.187], [5.718, 1.427, 8.252], [8.184, 4.646, 1.804], [11.005, 1.173, 7.541], [3.083, 8.627, 2.831], [3.135, 0.897, 9.18], [5.811, 8.278, 10.096]], "W": [[12.042, 11.34, 4.171], [0.508, 7.055, 5.256], [12.178, 3.442, 11.347], [8.768, 11.756, 0.846], [2.387, 6.249, 3.809], [0.01, 6.073, 2.452], [7.834, 7.205, 8.722], [11.689, 5.29, 9.271], [0.417, 11.697, 6.963], [8.215, 7.646, 11.316], [9.28, 11.564, 3.54], [9.229, 9.092, 7.248], [6.391, 4.304, 7.571], [6.647, 11.429, 2.64], [6.7, 10.032, 12.166], [10.091, 11.408, 6.012], [3.828, 6.581, 10.428], [5.619, 8.907, 2.163], [8.292, 9.324, 1.927], [7.935, 9.748, 9.599], [10.898, 6.776, 7.02], [5.905, 3.098, 2.68], [5.386, 12.06, 6.018], [6.074, 0.485, 0.459], [11.125, 0.548, 2.112], [0.406, 8.501, 2.858], [4.343, 10.208, 4.448], [4.992, 6.6, 7.984], [4.194, 4.461, 11.949], [5.15, 7.769, 4.767], [3.325, 8.591, 8.888], [12.034, 5.963, 12.096], [1.133, 1.533, 3.248], [3.128, 7.996, 6.271], [1.553, 9.622, 4.995], [4.386, 10.999, 1.11], [2.223, 12.143, 4.997], [2.84, 12.296, 11.743], [1.795, 5.003, 10.679], [6.378, 5.437, 10.196], [5.108, 1.924, 10.879], [0.761, 1.379, 0.577], [5.674, 2.598, 5.511], [11.878, 11.661, 12.133], [6.56, 3.412, 0.045], [10.986, 10.154, 1.898], [10.393, 2.88, 9.402], [7.482, 0.729, 4.793]], "Zr": [[1.736, 5.886, 7.662], [1.067, 3.015, 8.493], [7.463, 6.984, 3.256], [6.151, 6.813, 0.292], [7.914, 0.189, 10.455], [4.637, 5.577, 2.401], [3.065, 10.873, 7.353], [5.823, 9.238, 7.315], [5.097, 11.187, 10.009], [3.238, 2.008, 6.423], [8.273, 1.78, 2.262], [4.49, 0.584, 3.509], [11.113, 3.613, 1.953], [9.314, 4.912, 11.331], [10.358, 8.668, 4.489], [10.523, 11.136, 8.913], [8.982, 4.885, 8.124], [1.616, 11.182, 1.982], [9.832, 9.877, 11.686], [1.424, 10.411, 10.183], [4.425, 5.154, 5.568], [10.246, 5.431, 4.487], [10.584, 7.817, 9.832], [4.009, 3.896, 8.952], [0.291, 8.951, 7.56], [10.094, 7.211, 1.309], [0.736, 4.158, 4.693], [7.636, 6.842, 6.08], [3.738, 1.918, 1.125], [7.655, 11.571, 7.587], [2.383, 6.996, 0.58], [0.239, 0.806, 9.966], [7.422, 9.846, 4.845], [10.403, 1.839, 4.63], [1.734, 4.089, 1.371], [8.402, 2.008, 7.181], [7.753, 3.908, 4.714], [10.042, 1.709, 11.971]]}}, "run_times": ["tight r²SCAN relaxation in our DFT code, 6 runs (100 atoms): 34 to 96 s each on 16 vCPUs (AMD EPYC, Intel Xeon).", "r²SCAN relaxations in our DFT code at a strain of each sign, 28 runs (100 atoms): 50 to 177 s each on 16 vCPUs (AMD EPYC, Intel Xeon)."]}